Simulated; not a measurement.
{"formula": "Ni4RhCu7", "space_group": "P-1", "property": "Bader charges", "method": {"name": "r²SCAN, with Bader's analysis of the density", "program": "our DFT code", "known_error": "In our tests on over 100 crystals, our DFT code's and VASP's mean charges of an element differed by 0.01 e in the median, and by about 0.3 e at most, in perchlorates, where our DFT code's match a calculation with all the electrons."}, "notes": ["A Bader charge is not an oxidation state: in a salt it's usually smaller, and in an alloy it also counts how the atoms share the space.", "Our own script averages the atoms' charges, and gives any maximum of the density on a bond between two like atoms of a non-metal or metalloid to those atoms.", "Electrons between the atoms, as in an electride, count as an atom's unless the density has a maximum there.", "The remaining notes are on the crystal's structure and ground state.", "r²SCAN can give a metal moments that are too large, or that the real one lacks, and can choose the wrong order."], "caution": "The crystal's structure or ground state is in some doubt; see the notes after the results.", "values": {"mean_charges_e": {"Ni": 0.0, "Rh": -0.39, "Cu": 0.06}, "mean_basin_volumes_Å3": {"Ni": 11.2, "Rh": 15.0, "Cu": 10.9}}, "structure": {"cell": {"a": 4.343, "b": 5.083, "c": 6.633, "alpha": 100.73, "beta": 108.47, "gamma": 89.9}, "sites": [["Ni", "2i", 0.0004, 0.8316, 0.3374], ["Ni", "2i", 0.5015, 0.4121, 0.6625], ["Rh", "1a", 0, 0, 0], ["Cu", "1c", 0, 0.5, 0], ["Cu", "2i", 0.0018, 0.3383, 0.3369], ["Cu", "2i", 0.4928, 0.9151, 0.6632], ["Cu", "2i", 0.4975, 0.2563, 0.9988]], "relaxed_in": "r²SCAN", "starting_structure": "a calculated one from the Alexandria database"}, "ground_state": {"method": "r²SCAN", "program": "our DFT code", "energy_above_hull_meV_per_atom": 60, "magnetic_order": "antiferromagnetic", "kind_of_order_is_decided_in_this_method": false}, "notes_on_the_results": {"notes": ["The remaining notes are on the crystal's structure and ground state.", "The magnetic order is undecided, since the lowest states are too close to rank with confidence."]}, "run_times": {"this_property": ["Our DFT code, r²SCAN single point with Bader charges (24 atoms, 384 k-points, spin-polarised): 12 min on 16 vCPUs (Intel Xeon)."]}}